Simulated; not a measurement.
{"formula": "BaSnO3", "space_group": "Pm-3m", "property": "orbital make-up of the electronic states", "method": {"name": "r²SCAN, with Löwdin's projections of the states", "program": "our DFT code", "known_error": "In our tests on 61 crystals, our DFT code and VASP agreed within 0.05 eV on a centre and 1 point on a share nine times in ten, but another choice of orbitals often changes a share by 10 to 60% of itself, and typically moves a centre by 0.1 eV, or by 0.3 for an early metal's d and 0.7 for a metal's p."}, "notes": ["Our DFT code projects the states on free atoms' orbitals, made orthogonal by Löwdin's method, and our own script averages over energy, so counts and shares are approximate.", "A shell's centre is the mean energy of the middle 80% of its filled states, over all its element's atoms, and its marks are the means around their 10% and 90% points. Its count includes its share of the bonds, so a formally empty shell has one too.", "What a shell has below the lowest energy that is counted, as in the 2s bands of N, O and F, is left out, so its count can be short.", "Energies are from the valence-band top, and states are counted down to −12 eV, or −17 for Ba 5p and Sn 5s. A shell may have gaps between its marks, so its centre is a mean and needn't be a level. Weight in a distant band can pull a mark far out, and the centre too.", "The shares of the highest filled and the lowest empty state are means over any states that are degenerate with them. Those within 0.3 eV can differ, since a flatter band nearby can outweigh that state.", "The rest of the states lies in shells that aren't named, such as most elements' outer s, or in no orbital, as between the atoms. Most metals' empty p shells aren't projected on, so their neighbours' counts and shares take in part of that weight.", "The empty d shell of Ba is projected on for the shares, and not for the counts.", "The d shell of Ba is wide enough to take in part of the neighbours' states, so its weight in the filled states can be too high.", "These states are calculated without spin–orbit coupling, which would split Ba 5p and Sn 5p.", "The remaining notes are on the crystal's structure and ground state.", "The gap of an oxide of Zn, Cd, In or tetravalent Sn in r²SCAN is often half the real one."], "structure": {"cell": {"a": 4.131}, "sites": [["Ba", "1a", 0, 0, 0], ["Sn", "1b", 0.5, 0.5, 0.5], ["O", "3c", 0, 0.5, 0.5]], "relaxed_in": "r²SCAN", "starting_structure": "a calculated one from the Open Quantum Materials Database"}, "values": {"filled_shells": {"Ba 5p": {"electrons_per_atom": 5.9, "centre_eV": -10.25, "lower_mark_eV": -10.5, "upper_mark_eV": -9.2}, "Sn 5s": {"electrons_per_atom": 0.6, "centre_eV": -6.68, "lower_mark_eV": -9.0, "upper_mark_eV": -4.4}, "Sn 5p": {"electrons_per_atom": 0.9, "centre_eV": -3.88, "lower_mark_eV": -7.0, "upper_mark_eV": -1.7}, "O 2p": {"electrons_per_atom": 5.2, "centre_eV": -1.69, "lower_mark_eV": -5.0, "upper_mark_eV": -0.4}}, "shares_within_0.3_eV_of_the_valence_band_top_percent": {"O 2p": 97, "Ba 5d": 2, "the rest": 1}, "shares_within_0.3_eV_of_the_conduction_band_bottom_percent": {"Sn 5s": 64, "O 2p": 6, "Sn 5p": 1, "the rest": 30}, "shares_of_the_highest_filled_state_percent": {"O 2p": 99, "the rest": 1}, "shares_of_the_lowest_empty_state_percent": {"Sn 5s": 67, "the rest": 33}}, "ground_state": {"method": "r²SCAN", "program": "our DFT code", "energy_above_hull_meV_per_atom": 0, "magnetic_order": "none"}, "notes_on_the_results": {"notes": ["The highest energy at which Ba 5p holds most of the states is −9.99 eV, and the next band begins 1.25 eV above that.", "The remaining notes are on the crystal's structure and ground state.", "The crystal's relaxation began in space group I4/mcm with 10 atoms in the primitive cell, and ended within 0.03 Å of the higher symmetry of space group Pm-3m."]}, "run_times": {"this_property": ["Our DFT code, r²SCAN single point with density of states, 2 runs (5 atoms, 6×6×6 k-mesh, 14×14×14 k-mesh for the density of states): 7 s each on 4 vCPUs (AMD EPYC).", "Of these, the runs added for the analysis of the shells (methods run: r²SCAN) used 28 vCPU-seconds.", "Of these, the runs added for the analysis of the band edges (methods run: r²SCAN) used 28 vCPU-seconds.", "A calculation may also rest on runs that weren't added for it."]}}